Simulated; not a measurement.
{"series": "Al(C2H5)3* → Al(C2H5)2* + C2H5* on Al₃Ta(110)", "what_changes": "the layer that covers the face", "about": "These values are gathered from the members' own records, and the series may have further members that aren't given here. A pair of members is compared in the methods that have both. The methods disagree on it if two put it in opposite orders, each by more than any stated margin, and it's otherwise too close to tell if one is within that margin. Signs are counted likewise. A percentage is null where the mean size is within the margin. Agreement between methods doesn't show that they're right.", "quantities": [{"quantity": "the top above the free molecule, in eV", "methods_and_checks": ["Plane-wave PAW DFT. rev-vdW-DF2 made the structures and vibrations, from starts that learned potentials proposed, and r²SCAN+rVV10, optB88-vdW and RPBE are single points on those structures. optB88-vdW is close kin to rev-vdW-DF2, so their agreement shows little. RPBE has no dispersion, so it binds large fragments too weakly, to the slab and to each other. A star marks what is adsorbed. Energies are electronic, with no zero-point energy unless they say so. PET-MAD ran with D3 dispersion. A covered cell keeps its whole layer, and no barrier to getting through that is counted. Against 15 barriers of small molecules on Ru, Rh, Ir and NiAl, derived from measurements (three are those of functionals that match molecular beams, one of them RPBE), the mean absolute error was 0.41 eV (46% of the mean size) in rev-vdW-DF2, 0.50 (55%) in r²SCAN+rVV10, 0.35 (39%) in optB88-vdW and 0.16 (18%) in RPBE. On average rev-vdW-DF2 put the 7 from the gas 0.56 eV (77%) too low, the 5 splittings on the surface 0.29 eV (31%) too low and the 3 recombinations 0.28 eV (22%) too high. In rev-vdW-DF2, 29 differences between them of over 0.2 eV (0.87 on average) were 58% off, and 86% had the right sign. So rev-vdW-DF2 missed our pass mark (0.2 eV and 25%, with differences under 50% off and 85% right in sign). RPBE met it. Trends between faces are barely tested. No measured case had a halogen, a precursor or a large ligand, or was on Mo or a silicide. That check is of clean faces. Among spectators only two values were checked, water's binding among O on Ru and CO's barrier to burning among O on Rh (with 0.44 of a layer, against the measured 0.5), and the mean absolute error was 0.18 eV (20% of the mean size) in rev-vdW-DF2, 0.33 (37%) in r²SCAN+rVV10, 0.18 (21%) in optB88-vdW and 0.27 (30%) in RPBE. These are too few for a pass."], "members": [{"member": "none", "note": "The Al–C distance is already 2.75 Å in the minimum before this saddle, which is past what counts as a bond. ", "rev-vdW-DF2": -1.34, "r²SCAN+rVV10": -1.48, "optB88-vdW": -1.34, "RPBE": -0.1}, {"member": "N(CH3)2*, 4 in the cell, or 2.9 a nm²", "note": "Its own record lists doubts. ", "rev-vdW-DF2": -0.47, "r²SCAN+rVV10": -0.62, "optB88-vdW": -0.59, "RPBE": 1.63}, {"member": "C2H5*, 7 in the cell, or 5.0 a nm²", "note": "On the lowest proposed path DFT found no saddle, and its products relaxed straight back to the reactants. The path may rise further, so the barrier is a lower bound for it. Its own record lists doubts. ", "rev-vdW-DF2": 1.31, "r²SCAN+rVV10": 0.99, "optB88-vdW": 1.34, "RPBE": 4.34}, {"member": "I*, 7 in the cell, or 5.0 a nm²", "note": "Its own record lists doubts.", "rev-vdW-DF2": -0.57, "r²SCAN+rVV10": -0.61, "optB88-vdW": -0.75, "RPBE": 1.03}, {"member": "Br*, 8 in the cell, or 5.7 a nm²", "note": "On the lowest proposed path DFT couldn't converge this step's saddle, so the barrier is only an estimate, which may be too high or too low. Its own record lists doubts. ", "r²SCAN+rVV10": -0.77, "optB88-vdW": -0.98, "RPBE": 0.46}, {"member": "CH3*, 10 in the cell, or 7.2 a nm²", "note": "On the lowest proposed path DFT couldn't converge this step's saddle, so the barrier is only an estimate, which may be too high or too low. Its own record lists doubts. ", "rev-vdW-DF2": 1.04, "r²SCAN+rVV10": 0.86, "optB88-vdW": 0.97, "RPBE": 3.42}, {"member": "Cl*, 10 in the cell, or 7.2 a nm²", "note": "Its own record lists doubts. ", "r²SCAN+rVV10": -0.46, "optB88-vdW": -0.79, "RPBE": 0.77}, {"member": "F*, 21 in the cell, or 15.1 a nm²", "note": "On the lowest proposed path DFT couldn't converge this step's saddle, so the barrier is only an estimate, which may be too high or too low. Its own record lists doubts. ", "r²SCAN+rVV10": -0.94, "optB88-vdW": -1.09, "RPBE": 0.3}, {"member": "Al*, 24 in the cell, or 17.2 a nm²", "note": "Its own record lists doubts.", "rev-vdW-DF2": -0.74, "r²SCAN+rVV10": -0.61, "optB88-vdW": -0.91, "RPBE": 0.43}, {"member": "Ta*, 25 in the cell, or 17.9 a nm²", "note": "On the lowest proposed path DFT found no saddle, and its start relaxed straight to the products. Its own record lists doubts.", "rev-vdW-DF2": -3.45, "r²SCAN+rVV10": -4.17, "optB88-vdW": -3.31, "RPBE": -1.63}]}]}